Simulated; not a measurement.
{"formula": "RbKMnCl4", "space_group": "P2_1/m", "property": "effective masses", "method": {"name": "r²SCAN+U+rVV10 without spin–orbit coupling or phonons, as the bare bands' conductivity masses, averaged over each edge's carriers at 300 K", "program": "The DFT code and BoltzTraP2 26.3.1", "known_error": "We have no test on magnets, whose masses depend strongly on the functional and the U."}, "notes": ["A carrier's mass is the harmonic mean over directions.", "The distance to the next band is the least at one k-point, among the states within 0.1 eV of the edge.", "The moments are held in their order, which a real crystal may have lost at 300 K. Another order, even of nearly the same energy, can halve or double a heavy mass.", "Values are capped at 50 mₑ. A heavier mass is only rough, and the interpolation's noise can make it far too light.", "These masses can depend strongly on the U, and with the same U two codes differed by a quarter in one of our tests. Real carriers in such a crystal may hop as small polarons, which are left out.", "Coordinates of k are in the reciprocal axes of the conventional cell.", "The remaining notes are on the crystal's structure and ground state.", "In our tests on five chlorides and bromides, the gap in r²SCAN with a U was up to 1.5 eV too narrow.", "r²SCAN+U+rVV10 can choose the wrong magnetic order, or give one to a crystal that really has none."], "caution": "The crystal's structure or ground state is in some doubt; see the notes after the results.", "structure": {"cell": {"a": 7.124, "b": 7.011, "c": 8.88, "beta": 108.69}, "sites": [["Rb", "2e", 0.2298, 0.25, 0.4343], ["K", "2e", 0.2824, 0.25, 0.9462], ["Mn", "2e", 0.7277, 0.25, 0.8067], ["Cl", "2e", 0.9197, 0.25, 0.0769], ["Cl", "2e", 0.9171, 0.25, 0.6333], ["Cl", "4f", 0.5005, 0.495, 0.2486]], "relaxed_in": "r²SCAN+U+rVV10 (U = 1.7 eV on Mn)", "starting_structure": "a calculated one from the Alexandria database"}, "values": {"electron_mass_mₑ": 0.61, "electron_masses_by_direction_mₑ": {"at 9° from c": 0.69, "across that direction": 0.58}, "electron_density_of_states_mass_mₑ": 0.56, "effective_density_of_conduction_states_at_300_K_per_cm3": 1.1e+19, "conduction_bottom_at": "Γ", "distance_to_the_next_conduction_band_of_its_spin_eV": 0.2, "hole_mass_mₑ": 2.3, "hole_masses_by_direction_mₑ": {"along b": 0.75, "at 3° from a": "over 50", "at 3° from the normal to the ab plane": "over 50"}, "hole_density_of_states_mass_mₑ": 8.2, "effective_density_of_valence_states_at_300_K_per_cm3": 5.9e+20, "valence_top_at": "zone-boundary point k = (0.5, 0, −0.5)", "distance_to_the_next_valence_band_of_its_spin_eV": 0.31}, "ground_state": {"method": "r²SCAN+U+rVV10", "program": "dft", "energy_above_hull_meV_per_atom": 47, "magnetic_order": "antiferromagnetic", "kind_of_order_is_decided_in_this_method": false}, "notes_on_the_results": {"notes": ["The valence band comes within 0.02 eV of its top at Γ too.", "Holes, whose edge lies at the zone-boundary point k = (0.5, 0, −0.5): 0.75 mₑ along b, 660 at 3° from a and 2500 at 3° from the normal to the ab plane, with a harmonic mean of 2.26. Their band comes within 0.02 eV of that edge at Γ, where the gap counts as direct. Their density-of-states mass, with all bands and valleys, is 8.19 mₑ. At the edge's own wavevector, the next band of its spin lies 0.45 eV lower. Among the states within 0.1 eV of the edge, that vertical distance falls to about 0.31 eV.", "The remaining notes are on the crystal's structure and ground state.", "The magnetic order is undecided, since the lowest states are too close to rank with confidence.", "The gap depends on the order: in r²SCAN+U+rVV10 and on the same k-points, another state, with a net moment of 5.0 μB per formula unit, has a gap that is 0.16 eV narrower."]}, "run_times": {"this_property": ["r²SCAN+U+rVV10 single point with band energies, 6 runs (14 atoms, 96 k-points, spin-polarised): from 22 s (bands at 1 k-point) to 1.7 min (bands at 320 k-points) on 16 vCPUs, summing to 6.7 min.", "BoltzTraP2, band interpolation and Boltzmann transport (14 atoms, 16 bands, 484 irreducible k-points): 4 s on 4 vCPUs (AMD EPYC).", "Together these used 1.8 vCPU-hours."]}}